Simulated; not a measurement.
{"formula": "Cs2URu3O12", "space_group": "R-3m", "property": "electric field gradients and quadrupole couplings", "method": {"name": "r²SCAN", "program": "dft", "known_error": "In our tests on 74 crystals, none a known magnet or with a U, 83 quadrupole couplings lay typically 10% from the measured ones, but small ones can be far off, and in four salts with nearly degenerate d orbitals Fe's Mössbauer splittings were mostly 1.6 to 3 times too large."}, "notes": ["The gradients are for atoms at rest. Vzz is the tensor's principal value of largest size. A coupling is the size of eQVzz/h, for the isotope's tabulated quadrupole moment Q (Stone, IAEA, INDC(NDS)-0833, 2021). A site's number counts its element's sites in the structure's order.", "Spin–orbit coupling is left out, which can move the gradients at and beside U. In our tests it moved some heavy elements' by next to nothing, and Bi's in Bi₂Se₃ by over half.", "The remaining notes are on the crystal's structure and ground state.", "A non-collinear magnetic order, of which none was calculated, may be lower.", "Without a U, r²SCAN can turn an insulating oxide or halide with moments into a metal.", "The magnetic orders were compared without spin–orbit coupling, which is strong on Ru, and can change which is lowest.", "r²SCAN can give a metal moments that are too large, or that the real one lacks, and can choose the wrong order."], "caution": "Some of these results are doubtful; see the notes after them.", "values": {"sites": {"Cs": {"Vzz_1e21_V_per_m2": -0.74, "asymmetry": 0.3, "isotope": "133Cs", "quadrupole_coupling_size_MHz": 0.062, "highest_NQR_line_MHz": 0.013}, "U": {"Vzz_1e21_V_per_m2": null}, "Ru": {"Vzz_1e21_V_per_m2": -8.08, "asymmetry": 0.49, "isotope": "101Ru", "quadrupole_coupling_size_MHz": 89.9, "highest_NQR_line_MHz": 25.9}, "O1": {"Vzz_1e21_V_per_m2": 6.74, "asymmetry": 0.32, "isotope": "17O", "quadrupole_coupling_size_MHz": 4.17, "highest_NQR_line_MHz": 1.23}, "O2": {"Vzz_1e21_V_per_m2": 6.88, "asymmetry": 0.11, "Vzz_axis": "towards a neighbouring Ru", "isotope": "17O", "quadrupole_coupling_size_MHz": 4.26, "highest_NQR_line_MHz": 1.28}}}, "structure": {"cell": {"a": 7.187, "c": 18.718}, "sites": [["Cs", "6c", 0, 0, 0.3838], ["U", "3a", 0, 0, 0], ["Ru", "9d", 0.5, 0, 0.5], ["O", "18h", 0.1262, 0.8738, 0.1806], ["O", "18h", 0.1351, 0.8649, 0.9355]], "relaxed_in": "r²SCAN", "starting_structure": "a calculated one from the Alexandria database"}, "ground_state": {"method": "r²SCAN", "program": "dft", "energy_above_hull_meV_per_atom": 0, "magnetic_order": "antiferromagnetic"}, "notes_on_the_results": {"notes": ["In 10²¹ V/m², Vzz comes out as −9.54 (asymmetry 0.77) at U. That isn't given as a value, since the f shell may be partly filled, and this calculation can't be relied on for which of its orbitals are filled.", "By Löwdin's projections, O1's p orbital along the axis of Vzz holds 1.50 electrons, and the two across it 1.64 each on average; O2's p orbital along the axis of Vzz holds 1.47 electrons, and the two across it 1.64 each on average. These counts move charge from anions to cations, so they compare only between sites with like neighbours, and to about 0.03 electron. In our tests an imbalance of under 0.2 electron followed the gradient poorly.", "At Cs and Ru, a coarser mesh of k-points may change the gradient by up to a quarter, or by 0.04 × 10²¹ V/m² where it is small.", "The gradients are those of the magnetic state, whose order, uneven filling of the orbitals or slight distortion can give a site a gradient or an asymmetry that the structure's symmetry forbids. Where it makes a site's atoms differ, the largest is given. Vzz runs from −6.61 to +6.74 at O1, from +6.17 to +6.88 at O2 and from −8.08 to +6.35 at Ru. An NQR line leaves out the hyperfine field of that order, which would split it.", "The remaining notes are on the crystal's structure and ground state.", "In its magnetic order, a distortion strains the crystal by up to 0.3% and shifts atoms by up to 0.05 Å, which is averaged out in the structure that is given."]}, "run_times": {"this_property": ["r²SCAN single point with electric field gradients, 2 runs (36 atoms, spin-polarised): 70 s (192 k-points) and 80 s (108 k-points) on 16 vCPUs.", "r²SCAN single point (36 atoms, 192 k-points, spin-polarised): 3.5 min on 16 vCPUs (Intel Xeon).", "Together these used 96 vCPU-minutes."]}}